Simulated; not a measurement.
{"material": "amorphous SiO₂/largely crystalline HfO₂ with an oxide layer of 50% Dy and 50% Gd", "family": "dipole layers between amorphous silica and largely crystalline hafnia", "design": {"dopant": "Dy", "codopant": "Gd", "share": 50}, "added_cations_1e14_per_cm2": {"Dy": 3.63, "Gd": 3.63}, "method": "Learned potentials made this structure. NEP89 quenched the two films, and PET-MAD relaxed them, and then, with every mass set to 25 u, melted the middle of the stack at 5000 K, held it at 3200 K for 4.5 ps, cooled it to 1400 K in 9 ps and then to 100 K, and relaxed it. r²SCAN in VASP at 420 eV (PAW, Γ point, dipole correction) then relaxed it for up to 12 steps, towards 0.12 eV/Å. Atoms tagged 0 stayed where the potentials put them, and those tagged 2 moved as one body. A threshold shift is the vacuum step of a blank, which is the same stack with a layer of HfO₂, less this stack's. The learned potential is poor for open 4f shells, so it melted Y in place of Dy, and only the DFT relaxation tells the two apart. There Dy is trivalent, with its 4f electrons held in the core, so their levels are left out of the gap. The learned potential is poor for open 4f shells, so it melted Y in place of Gd, and only the DFT relaxation tells the two apart. There Gd is trivalent, with its 4f electrons held in the core, so their levels are left out of the gap. Our DFT code has no PAW file of Eu, Gd or Yb with 4f in the core, so VASP calculated these cells. The undoped ones are our DFT code's.", "check_against_measurements": "This method missed its check: for six elements, differences between mean shifts were 0.32 V off, where 0.25 was allowed and predicting no change gives 0.44. That supports a large change's direction, and not its size. The other quantities are unchecked. Measured with Dy alone, in other stacks: about −0.25 V from a 1 nm cap, of which an unknown share reached the interface (Van Elshocht et al., Journal of Vacuum Science and Technology B 27, 209, 2009). Measured with Gd alone, in other stacks: about −0.35 V from a cap of unknown dose, though +0.11 V without the gate's silicon overlayer (Caraveo-Frescas et al., Applied Physics Letters, 2012).", "limits": "There is no silicon channel, gate metal or fixed charge, and the layer was put at the interface by hand. The potentials have no explicit long-range electrostatics. PET-MAD's energies favour large dipoles more than r²SCAN's do, so it probably exaggerates differences between layers. The slab's free faces can set its gap. The melt's height is fixed by an assumed volume for each oxide, which the added thickness mostly repeats.", "note": "This is one small glass. Its step scatters from glass to glass by 0.6 to 1.2 V, depending on the layer, so only the mean of many is a prediction. A state's shares are of its weight inside VASP's PAW spheres, and another division would give other shares.", "caution": "Some of these results are doubtful; see the notes after them.", "zero_of_the_shifts": "The blank only adds HfO₂ to HfO₂, which should shift nothing, yet its vacuum step lies 0.26 ± 0.05 V from that of the stack with no layer, for an unknown cause. So the zero of these shifts is unsure by about that much, and those from the blank were mostly more negative than the measured ones.", "threshold_shift_of_all_cells_V": {"mean": -0.397, "standard_error": 0.07, "cells": 128, "mean_from_the_stack_with_no_layer": -0.133}, "r2SCAN": {"vacuum_step_hafnia_less_silica_eV": -1.802, "slab_gap_eV": 3.431, "highest_filled_state_shares": {"O": 0.95, "Si": 0.01, "Hf": 0.0, "Dy": 0.0, "Gd": 0.04}, "lowest_empty_state_shares": {"O": 0.14, "Si": 0.0, "Hf": 0.86, "Dy": 0.0, "Gd": 0.0}, "threshold_shift_V": 0.795, "largest_force_left_eV_per_angstrom": 0.316, "dopants": {"Dy": {"effective_coordination_number": 5.29, "oxygen_bond_angstrom": 2.262, "share_of_its_oxygens_on_Si": 0.2, "share_of_its_oxygens_on_Hf": 0.8}, "Gd": {"effective_coordination_number": 5.79, "oxygen_bond_angstrom": 2.283, "share_of_its_oxygens_on_Si": 0.35, "share_of_its_oxygens_on_Hf": 0.61}}, "Si_O_Si_bridges": 42, "oxygens_on_one_Si": 12, "O_O_bonds": 0}, "structure_from_the_learned_potentials": {"cell_angstrom": [10.5, 10.5, 29.0], "elements": "O Si O Si O O O O O O Si O Si O O O O Si O Si O O O Si O O Si O O O O Si Si Si O O Si O Si O O O O O O O Si Si Si O Si O Si Si O Si O O O O Si O Si Si O O O O O O Si O O Hf O O Hf Hf Hf Hf O Hf O O Hf O Hf Hf Hf Hf O Hf O O O Hf O O Hf Hf O O O O O O O O O O O Hf Hf O O O O O Hf O Hf Hf O Hf Hf O O O Hf O O O O O O O Hf O O O O O O O Dy Dy O O O O O Gd O Dy O O Gd O O O Gd O Gd Dy", "tags": "01110011101001001010010001100110000011100011000111010000011110111111101121121222211212222111122112211222212212121121222121121112222112111112121111111111111111111111", "positions_angstrom": [[3.092, 1.121, 7.662], [10.312, 6.92, 12.142], [5.386, 5.765, 9.77], [5.808, 9.726, 10.684], [2.183, 6.984, 5.871], [3.866, 6.94, 7.912], [1.609, 2.368, 9.48], [10.233, 7.131, 10.545], [3.586, 1.462, 11.472], [9.058, 6.115, 8.58], [3.034, 10.45, 11.2], [5.565, 9.463, 7.504], [1.804, 0.98, 8.628], [9.738, 3.049, 10.496], [3.583, 2.873, 5.848], [0.832, 9.074, 6.51], [0.662, 4.788, 9.365], [8.568, 6.41, 7.07], [2.119, 10.396, 9.828], [7.041, 9.083, 8.066], [3.903, 4.361, 8.145], [9.569, 5.534, 12.506], [1.005, 6.893, 8.183], [4.42, 4.039, 6.631], [9.868, 6.897, 6.181], [1.486, 6.717, 12.293], [5.181, 1.867, 11.337], [9.535, 0.22, 5.502], [8.294, 2.97, 8.131], [2.236, 10.179, 12.644], [4.233, 9.317, 11.044], [8.001, 0.454, 6.034], [0.483, 0.132, 6.236], [3.167, 1.306, 6.057], [6.786, 10.088, 5.296], [8.024, 4.979, 6.447], [2.413, 5.434, 11.789], [3.148, 5.078, 13.187], [8.98, 4.548, 13.674], [7.524, 7.674, 7.312], [7.779, 2.079, 5.856], [0.487, 0.898, 7.683], [6.746, 8.905, 9.639], [7.793, 0.283, 14.164], [7.997, 10.326, 7.563], [5.934, 3.531, 6.838], [3.774, 6.914, 6.267], [8.236, 3.085, 9.78], [1.372, 0.935, 13.498], [10.013, 8.128, 13.123], [7.532, 3.424, 6.779], [1.475, 4.065, 11.656], [3.947, 5.738, 9.018], [5.308, 9.598, 5.907], [4.627, 8.132, 5.556], [0.841, 7.464, 6.659], [4.285, 0.281, 5.49], [7.523, 4.462, 10.254], [5.562, 0.752, 10.186], [6.122, 5.674, 12.352], [0.772, 3.472, 10.274], [4.343, 5.45, 5.803], [10.497, 6.235, 9.236], [6.106, 4.877, 10.955], [8.348, 5.527, 14.852], [10.176, 3.617, 14.276], [7.663, 1.842, 10.584], [2.957, 5.811, 10.321], [0.677, 10.472, 14.627], [1.712, 0.873, 5.425], [6.37, 10.488, 13.411], [5.887, 1.452, 12.786], [3.878, 2.956, 21.697], [4.568, 9.497, 16.047], [7.992, 9.914, 17.785], [9.078, 8.203, 23.651], [9.62, 6.597, 16.11], [10.375, 2.952, 23.28], [2.464, 8.204, 22.179], [5.127, 2.952, 23.281], [6.599, 9.952, 21.889], [9.299, 9.998, 19.451], [0.701, 6.03, 14.914], [9.128, 6.451, 21.694], [9.279, 6.642, 19.541], [9.078, 1.205, 23.651], [10.375, 6.451, 23.279], [10.376, 9.951, 23.28], [7.712, 1.202, 22.176], [9.132, 2.821, 19.553], [5.329, 9.478, 18.132], [4.115, 2.923, 19.597], [5.103, 0.943, 16.268], [9.127, 9.951, 21.694], [3.829, 8.205, 23.655], [6.922, 8.099, 17.616], [0.01, 8.295, 19.406], [3.829, 4.709, 23.656], [2.463, 4.705, 22.18], [1.737, 4.648, 17.969], [0.221, 8.271, 16.145], [1.019, 4.702, 23.702], [3.829, 1.205, 23.654], [9.079, 4.704, 23.652], [1.35, 6.454, 21.891], [2.658, 1.223, 20.105], [9.129, 2.952, 21.693], [6.272, 8.201, 23.7], [7.947, 1.122, 20.001], [6.6, 2.952, 21.891], [0.163, 6.006, 17.945], [5.126, 9.951, 23.281], [1.571, 4.222, 14.286], [7.979, 8.187, 19.902], [6.271, 1.202, 23.702], [7.952, 2.87, 17.978], [1.35, 2.952, 21.892], [1.35, 9.954, 21.891], [7.713, 4.702, 22.176], [5.171, 1.178, 19.789], [2.462, 1.204, 22.18], [4.075, 6.323, 19.594], [3.085, 8.204, 19.964], [7.712, 8.203, 22.176], [3.96, 10.069, 19.576], [8.354, 4.742, 19.966], [5.678, 7.808, 16.056], [3.878, 9.954, 21.696], [5.126, 6.452, 23.28], [6.599, 6.452, 21.889], [3.878, 6.455, 21.696], [5.2, 4.616, 19.849], [6.7, 9.633, 12.048], [1.021, 8.203, 23.704], [5.257, 3.446, 11.074], [2.599, 4.64, 19.931], [1.326, 1.323, 18.518], [2.672, 10.247, 18.048], [10.46, 1.152, 19.971], [1.021, 1.202, 23.704], [5.284, 2.987, 17.93], [6.271, 4.701, 23.702], [5.619, 4.641, 15.88], [5.202, 9.713, 14.177], [1.671, 8.252, 17.802], [6.194, 6.103, 14.474], [2.369, 4.267, 16.072], [0.309, 1.461, 12.442], [8.198, 6.416, 17.797], [2.852, 8.62, 15.833], [0.296, 3.206, 18.433], [8.682, 1.714, 12.455], [7.882, 3.551, 13.131], [4.233, 2.919, 16.026], [2.23, 2.163, 14.223], [5.728, 6.796, 18.647], [6.518, 1.149, 18.074], [2.787, 2.747, 17.989], [2.88, 6.347, 17.981], [8.208, 8.06, 15.896], [6.611, 4.698, 18.05], [10.469, 0.058, 17.703], [1.442, 8.297, 14.197], [9.314, 9.959, 15.777]]}, "structure_after_r2SCAN": {"cell_angstrom": [10.5, 10.5, 29.0], "elements": "O Si O Si O O O O O O Si O Si O O O O Si O Si O O O Si O O Si O O O O Si Si Si O O Si O Si O O O O O O O Si Si Si O Si O Si Si O Si O O O O Si O Si Si O O O O O O Si O O Hf O O Hf Hf Hf Hf O Hf O O Hf O Hf Hf Hf Hf O Hf O O O Hf O O Hf Hf O O O O O O O O O O O Hf Hf O O O O O Hf O Hf Hf O Hf Hf O O O Hf O O O O O O O Hf O O O O O O O Dy Dy O O O O O Gd O Dy O O Gd O O O Gd O Gd Dy", "tags": "01110011101001001010010001100110000011100011000111010000011110111111101121121222211212222111122112211222212212121121222121121112222112111112121111111111111111111111", "positions_angstrom": [[3.092, 1.121, 7.662], [10.217, 6.727, 12.104], [5.374, 5.688, 9.802], [5.894, 9.857, 10.645], [2.183, 6.984, 5.871], [3.866, 6.94, 7.912], [1.622, 2.361, 9.461], [10.156, 7.146, 10.544], [3.425, 1.349, 11.442], [9.058, 6.115, 8.58], [3.043, 10.299, 11.076], [5.565, 9.463, 7.504], [1.804, 0.98, 8.628], [9.736, 3.002, 10.508], [3.583, 2.873, 5.848], [0.832, 9.074, 6.51], [0.649, 4.807, 9.445], [8.568, 6.41, 7.07], [2.106, 10.305, 9.735], [7.041, 9.083, 8.066], [3.903, 4.361, 8.145], [9.505, 5.303, 12.343], [1.005, 6.893, 8.183], [4.42, 4.039, 6.631], [9.868, 6.897, 6.181], [1.4, 6.534, 12.195], [4.976, 1.856, 11.497], [9.535, 0.22, 5.502], [8.294, 2.97, 8.131], [2.315, 9.847, 12.498], [4.348, 9.312, 10.877], [8.001, 0.454, 6.034], [0.483, 0.132, 6.236], [3.167, 1.306, 6.057], [6.786, 10.088, 5.296], [8.024, 4.979, 6.447], [2.424, 5.332, 11.726], [3.197, 4.974, 13.087], [9.026, 4.146, 13.426], [7.524, 7.674, 7.312], [7.779, 2.079, 5.856], [0.487, 0.898, 7.683], [6.82, 8.989, 9.647], [7.682, 0.105, 14.256], [7.997, 10.326, 7.563], [5.934, 3.531, 6.838], [3.774, 6.914, 6.267], [8.257, 2.873, 9.757], [1.435, 0.606, 13.302], [9.944, 7.873, 13.174], [7.532, 3.424, 6.779], [1.526, 3.924, 11.637], [3.947, 5.738, 9.018], [5.308, 9.598, 5.907], [4.627, 8.132, 5.556], [0.841, 7.464, 6.659], [4.285, 0.281, 5.49], [7.396, 4.152, 10.24], [5.565, 0.911, 10.296], [6.29, 5.616, 12.304], [0.749, 3.427, 10.256], [4.343, 5.45, 5.803], [10.489, 6.248, 9.241], [6.081, 4.76, 10.966], [8.479, 5.022, 14.711], [10.284, 3.232, 13.906], [7.917, 1.436, 10.342], [2.935, 5.795, 10.286], [0.737, 10.161, 14.441], [1.712, 0.873, 5.425], [6.252, 10.406, 13.477], [5.588, 1.378, 12.986], [4.137, 2.524, 21.35], [4.612, 9.184, 15.912], [8.268, 9.463, 17.459], [9.337, 7.77, 23.305], [9.77, 6.142, 15.872], [10.634, 2.519, 22.933], [2.723, 7.772, 21.832], [5.386, 2.52, 22.934], [6.858, 9.52, 21.542], [9.561, 9.568, 19.138], [0.795, 5.571, 14.705], [9.386, 6.019, 21.347], [9.506, 6.222, 19.243], [9.337, 0.772, 23.304], [10.634, 6.019, 22.932], [10.635, 9.519, 22.934], [7.971, 0.77, 21.829], [9.387, 2.397, 19.218], [5.607, 9.144, 17.887], [4.342, 2.518, 19.248], [5.272, 0.606, 15.947], [9.386, 9.518, 21.347], [4.088, 7.773, 23.308], [7.093, 7.726, 17.364], [0.223, 7.851, 19.161], [4.088, 4.276, 23.309], [2.722, 4.273, 21.833], [1.949, 4.219, 17.64], [0.309, 7.834, 15.928], [1.278, 4.27, 23.355], [4.088, 0.773, 23.307], [9.338, 4.271, 23.305], [1.609, 6.022, 21.544], [2.888, 0.775, 19.762], [9.388, 2.52, 21.346], [6.531, 7.769, 23.353], [8.208, 0.702, 19.662], [6.859, 2.519, 21.544], [0.342, 5.535, 17.686], [5.385, 9.519, 22.934], [1.67, 3.845, 14.02], [8.204, 7.784, 19.613], [6.53, 0.769, 23.355], [8.231, 2.481, 17.645], [1.608, 2.52, 21.545], [1.609, 9.522, 21.545], [7.972, 4.27, 21.829], [5.402, 0.796, 19.446], [2.721, 0.771, 21.833], [4.257, 5.913, 19.263], [3.303, 7.805, 19.636], [7.971, 7.77, 21.83], [4.222, 9.678, 19.272], [8.599, 4.309, 19.654], [5.768, 7.552, 15.881], [4.137, 9.521, 21.349], [5.385, 6.019, 22.933], [6.858, 6.019, 21.542], [4.137, 6.023, 21.349], [5.397, 4.22, 19.513], [6.788, 9.824, 12.013], [1.28, 7.77, 23.357], [5.103, 3.43, 11.263], [2.818, 4.206, 19.612], [1.568, 0.895, 18.186], [3.022, 9.844, 17.658], [10.708, 0.732, 19.638], [1.28, 0.769, 23.357], [5.506, 2.605, 17.591], [6.53, 4.269, 23.355], [5.824, 4.393, 15.669], [5.13, 9.366, 13.982], [1.824, 7.868, 17.545], [6.454, 5.975, 14.388], [2.557, 3.86, 15.781], [0.41, 1.082, 12.189], [8.4, 6.081, 17.549], [2.972, 8.17, 15.632], [0.542, 2.745, 18.1], [8.761, 1.234, 12.291], [7.93, 3.146, 12.878], [4.493, 2.641, 15.671], [2.302, 1.82, 14.003], [5.911, 6.445, 18.382], [6.77, 0.773, 17.695], [3.018, 2.332, 17.667], [3.049, 5.93, 17.68], [8.236, 7.526, 15.545], [6.844, 4.32, 17.742], [10.801, -0.489, 17.461], [1.591, 8.002, 14.008], [9.372, 9.446, 15.423]]}, "notes_on_the_results": {"known_limit": "Where our DFT code holds a lanthanide's 4f shell in the core, it uses pslibrary's PAW files with an added f projector. That projector was set by agreement with VASP, so a repeat in VASP isn't wholly independent. "}, "run_times": ["melt and quench of 2 cells with the learned potential PET-MAD, 64 runs (164 atoms): 2,118 to 5,476 s each on 4 vCPUs (AMD EPYC, Intel Xeon).", "r²SCAN relaxation in VASP, 128 runs (164 atoms): 1,031 to 5,583 s each on 16 vCPUs (AMD EPYC, Intel Xeon).", "HSE06 single point in VASP, 4 runs (164 atoms): 1,487 to 2,239 s each on 16 vCPUs (AMD EPYC)."]}